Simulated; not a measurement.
{"material": "amorphous SiO₂/largely crystalline HfO₂ with an oxide layer of 75% Gd and 25% Mg", "family": "dipole layers between amorphous silica and largely crystalline hafnia", "design": {"dopant": "Gd", "codopant": "Mg", "share": 25}, "added_cations_1e14_per_cm2": {"Gd": 5.44, "Mg": 1.81}, "method": "Learned potentials made this structure. NEP89 quenched the two films, and PET-MAD relaxed them, and then, with every mass set to 25 u, melted the middle of the stack at 5000 K, held it at 3200 K for 4.5 ps, cooled it to 1400 K in 9 ps and then to 100 K, and relaxed it. r²SCAN in VASP at 420 eV (PAW, Γ point, dipole correction) then relaxed it for up to 12 steps, towards 0.12 eV/Å. Atoms tagged 0 stayed where the potentials put them, and those tagged 2 moved as one body. A threshold shift is the vacuum step of a blank, which is the same stack with a layer of HfO₂, less this stack's. The learned potential is poor for open 4f shells, so it melted Y in place of Gd, and only the DFT relaxation tells the two apart. There Gd is trivalent, with its 4f electrons held in the core, so their levels are left out of the gap. Our DFT code has no PAW file of Eu, Gd or Yb with 4f in the core, so VASP calculated these cells. The undoped ones are our DFT code's.", "check_against_measurements": "This method missed its check: for six elements, differences between mean shifts were 0.32 V off, where 0.25 was allowed and predicting no change gives 0.44. That supports a large change's direction, and not its size. The other quantities are unchecked. Measured with Gd alone, in other stacks: about −0.35 V from a cap of unknown dose, though +0.11 V without the gate's silicon overlayer (Caraveo-Frescas et al., Applied Physics Letters, 2012).", "limits": "There is no silicon channel, gate metal or fixed charge, and the layer was put at the interface by hand. The potentials have no explicit long-range electrostatics. PET-MAD's energies favour large dipoles more than r²SCAN's do, so it probably exaggerates differences between layers. The slab's free faces can set its gap. The melt's height is fixed by an assumed volume for each oxide, which the added thickness mostly repeats.", "note": "This is one small glass. Its step scatters from glass to glass by 0.6 to 1.2 V, depending on the layer, so only the mean of many is a prediction. A state's shares are of its weight inside VASP's PAW spheres, and another division would give other shares.", "zero_of_the_shifts": "The blank only adds HfO₂ to HfO₂, which should shift nothing, yet its vacuum step lies 0.26 ± 0.05 V from that of the stack with no layer, for an unknown cause. So the zero of these shifts is unsure by about that much, and those from the blank were mostly more negative than the measured ones.", "threshold_shift_of_all_cells_V": {"mean": -0.456, "standard_error": 0.075, "cells": 126, "mean_from_the_stack_with_no_layer": -0.186}, "r2SCAN": {"vacuum_step_hafnia_less_silica_eV": -1.128, "slab_gap_eV": 3.992, "highest_filled_state_shares": {"O": 0.9, "Si": 0.0, "Hf": 0.1, "Gd": 0.0, "Mg": 0.0}, "lowest_empty_state_shares": {"O": 0.16, "Si": 0.04, "Hf": 0.01, "Gd": 0.79, "Mg": 0.0}, "threshold_shift_V": -0.816, "largest_force_left_eV_per_angstrom": 0.125, "dopants": {"Gd": {"effective_coordination_number": 4.87, "oxygen_bond_angstrom": 2.287, "share_of_its_oxygens_on_Si": 0.79, "share_of_its_oxygens_on_Hf": 0.33}, "Mg": {"effective_coordination_number": 4.69, "oxygen_bond_angstrom": 2.062, "share_of_its_oxygens_on_Si": 0.9, "share_of_its_oxygens_on_Hf": 0.2}}, "Si_O_Si_bridges": 37, "oxygens_on_one_Si": 22, "O_O_bonds": 0}, "structure_from_the_learned_potentials": {"cell_angstrom": [10.5, 10.5, 29.0], "elements": "O O O O O Si Si O Si Si Si Si O O O O O O Si O O O Si O Si Si O Si Si O O O O O O Si O O O O Si O O O O Si Si Si O O O Si Si Si O O O O O O O Si O O O Si O O Si Si O O Hf Hf O Hf Hf O Hf O O O O O Hf O O O O Hf O O Hf Hf Hf Hf Hf O Hf O O Hf Hf O O O O O O O O Hf O O Hf O Hf O O O O O Hf O O Hf O O O O O Hf O O O O Hf O Hf O O O Hf O O Gd Gd O O O Mg O Gd O O Gd O O O O Mg Gd Gd", "tags": "1110001010101101001111000100110001011100111010110101001111011100011100002121211222111211111221211111222121112222222222212111111221222111211212221111111111111111111", "positions_angstrom": [[9.856, 9.729, 10.278], [1.987, 4.635, 10.366], [5.902, 8.366, 15.008], [3.056, 2.138, 5.253], [9.836, 2.84, 7.546], [6.588, 8.017, 8.502], [4.594, 7.517, 15.463], [6.633, 6.939, 7.298], [2.79, 8.196, 9.327], [5.746, 5.693, 6.81], [3.311, 9.947, 11.584], [9.728, 3.36, 5.991], [1.513, 7.434, 10.024], [2.025, 2.866, 15.755], [7.892, 8.933, 8.348], [4.525, 3.688, 17.739], [4.562, 0.267, 6.42], [6.863, 2.815, 7.486], [6.726, 7.447, 11.541], [1.769, 10.323, 11.271], [1.6, 10.425, 14.157], [6.536, 7.308, 9.923], [1.737, 2.535, 6.086], [1.404, 1.349, 7.163], [3.181, 6.99, 6.666], [0.972, 5.875, 10.004], [0.522, 5.616, 8.495], [4.098, 9.515, 7.287], [8.441, 9.938, 16.077], [3.656, 8.581, 10.672], [2.936, 9.624, 8.438], [5.341, 8.984, 8.176], [10.031, 4.957, 6.116], [3.745, 9.313, 13.007], [1.696, 6.51, 6.265], [8.64, 10.132, 9.198], [8.227, 6.996, 11.963], [6.463, 8.933, 12.045], [3.284, 7.019, 8.3], [5.412, 4.876, 8.172], [2.917, 10.104, 15.015], [0.46, 1.582, 9.719], [9.795, 5.708, 13.651], [1.871, 3.975, 6.855], [3.963, 3.459, 11.724], [6.883, 3.196, 5.891], [9.039, 4.894, 14.909], [9.1, 5.661, 12.155], [3.531, 8.483, 6.164], [7.434, 5.322, 14.82], [0.426, 2.668, 5.131], [2.487, 4.231, 11.863], [5.512, 3.273, 8.286], [0.095, 1.511, 8.118], [10.252, 5.693, 11.027], [7.509, 0.165, 15.019], [1.641, 3.381, 12.956], [2.732, 5.655, 12.582], [6.562, 4.777, 5.761], [4.214, 0.771, 11.237], [5.671, 6.352, 12.138], [0.303, 0.415, 10.908], [9.449, 0.382, 8.02], [4.343, 6.039, 6.086], [8.344, 2.953, 5.283], [4.924, 2.233, 11.251], [5.551, 2.717, 9.816], [7.751, 0.709, 10.0], [0.892, 5.282, 6.956], [4.426, 1.811, 6.044], [4.299, 2.592, 7.467], [5.72, 2.302, 5.196], [7.415, 1.785, 23.439], [0.295, 2.939, 19.74], [2.162, 0.642, 23.859], [0.386, 8.035, 19.808], [3.914, 1.792, 23.439], [5.915, 6.875, 19.752], [9.664, 0.206, 18.424], [2.159, 5.895, 23.867], [0.412, 3.045, 21.86], [9.162, 8.335, 23.808], [2.027, 5.975, 16.448], [0.9, 1.196, 18.98], [4.211, 2.888, 19.629], [5.667, 0.641, 23.862], [3.534, 1.49, 18.362], [5.714, 9.29, 20.222], [2.077, 9.446, 20.265], [7.337, 2.949, 19.783], [4.246, 0.632, 14.91], [0.409, 5.57, 22.052], [3.91, 7.045, 23.436], [2.456, 10.303, 18.421], [9.162, 9.703, 22.33], [5.749, 5.499, 18.236], [7.37, 8.3, 19.553], [7.443, 4.221, 18.187], [9.071, 5.528, 18.444], [9.424, 3.35, 14.782], [9.16, 5.893, 23.869], [0.411, 1.788, 23.44], [5.663, 9.706, 22.334], [9.221, 9.541, 20.103], [5.662, 5.897, 23.866], [2.003, 6.837, 20.01], [8.967, 1.85, 19.318], [5.686, 4.281, 20.179], [7.414, 0.32, 22.041], [5.661, 3.084, 23.814], [9.163, 3.08, 23.822], [2.161, 9.709, 22.33], [2.159, 8.336, 23.802], [0.411, 8.296, 21.849], [7.412, 7.042, 23.439], [0.411, 0.323, 22.044], [9.162, 4.452, 22.347], [7.421, 3.043, 21.86], [5.658, 8.338, 23.808], [9.506, 5.723, 16.25], [3.913, 8.297, 21.85], [2.206, 3.86, 19.981], [1.963, 5.471, 18.434], [7.536, 6.836, 17.863], [4.498, 3.565, 14.914], [3.751, 2.2, 16.308], [4.274, 6.367, 14.363], [7.417, 8.292, 21.852], [3.911, 5.57, 22.053], [0.602, 9.18, 18.043], [3.915, 0.323, 22.046], [5.662, 4.458, 22.344], [2.164, 3.083, 23.814], [5.831, 1.744, 19.731], [0.28, 4.186, 18.227], [5.212, 6.654, 16.686], [0.41, 7.044, 23.436], [9.044, 6.997, 19.914], [4.037, 7.759, 19.834], [9.161, 0.637, 23.86], [9.154, 4.257, 20.228], [7.414, 5.569, 22.053], [2.159, 4.456, 22.343], [3.914, 3.045, 21.857], [3.864, 5.924, 18.837], [0.434, 7.572, 16.238], [8.2, 2.199, 11.431], [10.068, 1.198, 12.152], [8.936, 8.432, 15.654], [8.151, 4.336, 12.032], [7.361, 7.144, 15.873], [6.152, 2.177, 12.34], [0.505, 1.857, 14.351], [3.24, 8.508, 15.462], [7.941, 9.699, 17.711], [5.876, 4.602, 13.494], [0.302, 6.715, 18.201], [9.721, 0.441, 16.382], [3.714, 8.801, 18.242], [2.461, 0.266, 16.468], [3.938, 7.228, 12.547], [5.925, 10.159, 13.703], [2.638, 4.779, 14.722]]}, "structure_after_r2SCAN": {"cell_angstrom": [10.5, 10.5, 29.0], "elements": "O O O O O Si Si O Si Si Si Si O O O O O O Si O O O Si O Si Si O Si Si O O O O O O Si O O O O Si O O O O Si Si Si O O O Si Si Si O O O O O O O Si O O O Si O O Si Si O O Hf Hf O Hf Hf O Hf O O O O O Hf O O O O Hf O O Hf Hf Hf Hf Hf O Hf O O Hf Hf O O O O O O O O Hf O O Hf O Hf O O O O O Hf O O Hf O O O O O Hf O O O O Hf O Hf O O O Hf O O Gd Gd O O O Mg O Gd O O Gd O O O O Mg Gd Gd", "tags": "1110001010101101001111000100110001011100111010110101001111011100011100002121211222111211111221211111222121112222222222212111111221222111211212221111111111111111111", "positions_angstrom": [[9.819, 9.763, 10.29], [1.868, 4.652, 10.392], [5.901, 8.586, 14.871], [3.056, 2.138, 5.253], [9.836, 2.84, 7.546], [6.588, 8.017, 8.502], [4.613, 7.736, 15.387], [6.633, 6.939, 7.298], [2.778, 8.202, 9.324], [5.746, 5.693, 6.81], [3.25, 10.021, 11.566], [9.728, 3.36, 5.991], [1.495, 7.457, 10.014], [2.019, 3.075, 15.77], [7.892, 8.933, 8.348], [4.564, 4.004, 17.636], [4.562, 0.267, 6.42], [6.863, 2.815, 7.486], [6.674, 7.582, 11.515], [1.71, 10.4, 11.289], [1.436, 10.374, 14.27], [6.529, 7.302, 9.911], [1.737, 2.535, 6.086], [1.404, 1.349, 7.163], [3.181, 6.99, 6.666], [0.907, 5.915, 10.006], [0.522, 5.616, 8.495], [4.098, 9.515, 7.287], [8.432, 10.244, 16.014], [3.6, 8.628, 10.691], [2.936, 9.624, 8.438], [5.341, 8.984, 8.176], [10.031, 4.957, 6.116], [3.638, 9.432, 13.018], [1.696, 6.51, 6.265], [8.615, 10.151, 9.192], [8.166, 7.16, 11.998], [6.375, 9.094, 11.905], [3.284, 7.019, 8.3], [5.412, 4.876, 8.172], [2.905, 10.272, 14.922], [0.429, 1.611, 9.719], [9.81, 5.847, 13.575], [1.871, 3.975, 6.855], [3.889, 3.478, 11.664], [6.883, 3.196, 5.891], [9.07, 5.142, 14.903], [9.028, 5.806, 12.132], [3.531, 8.483, 6.164], [7.467, 5.574, 14.797], [0.426, 2.668, 5.131], [2.44, 4.267, 11.862], [5.512, 3.273, 8.286], [0.095, 1.511, 8.118], [10.12, 5.819, 10.946], [7.463, 0.449, 14.968], [1.587, 3.461, 12.97], [2.75, 5.718, 12.514], [6.562, 4.777, 5.761], [4.179, 0.818, 11.203], [5.613, 6.514, 12.129], [0.234, 0.469, 10.928], [9.449, 0.382, 8.02], [4.343, 6.039, 6.086], [8.344, 2.953, 5.283], [4.886, 2.283, 11.237], [5.558, 2.746, 9.817], [7.729, 0.763, 9.95], [0.892, 5.282, 6.956], [4.426, 1.811, 6.044], [4.299, 2.592, 7.467], [5.72, 2.302, 5.196], [7.507, 2.123, 23.298], [0.378, 3.293, 19.609], [2.254, 0.98, 23.718], [0.455, 8.382, 19.682], [4.007, 2.13, 23.298], [5.986, 7.212, 19.635], [9.723, 0.559, 18.332], [2.252, 6.233, 23.726], [0.504, 3.383, 21.719], [9.254, 8.673, 23.667], [2.076, 6.307, 16.37], [0.956, 1.548, 18.838], [4.297, 3.22, 19.5], [5.759, 0.979, 23.721], [3.599, 1.791, 18.287], [5.807, 9.622, 20.098], [2.153, 9.797, 20.146], [7.43, 3.3, 19.655], [4.157, 0.871, 14.695], [0.502, 5.908, 21.911], [4.002, 7.383, 23.296], [2.515, 10.63, 18.33], [9.255, 10.041, 22.189], [5.823, 5.81, 18.155], [7.443, 8.62, 19.438], [7.531, 4.569, 18.072], [9.158, 5.888, 18.322], [9.429, 3.586, 14.866], [9.252, 6.231, 23.729], [0.504, 2.126, 23.299], [5.756, 10.044, 22.193], [9.318, 9.897, 19.984], [5.754, 6.235, 23.725], [2.083, 7.206, 19.889], [9.051, 2.211, 19.188], [5.766, 4.618, 20.052], [7.507, 0.658, 21.901], [5.754, 3.422, 23.673], [9.255, 3.418, 23.681], [2.254, 10.047, 22.189], [2.251, 8.674, 23.662], [0.503, 8.634, 21.709], [7.505, 7.38, 23.298], [0.503, 0.661, 21.903], [9.254, 4.79, 22.206], [7.514, 3.381, 21.72], [5.751, 8.676, 23.668], [9.571, 6.052, 16.166], [4.005, 8.635, 21.71], [2.285, 4.21, 19.865], [2.034, 5.835, 18.341], [7.611, 7.172, 17.769], [4.458, 3.754, 14.843], [3.764, 2.412, 16.229], [4.226, 6.577, 14.324], [7.509, 8.63, 21.711], [4.003, 5.908, 21.913], [0.667, 9.551, 17.932], [4.008, 0.661, 21.905], [5.754, 4.796, 22.203], [2.256, 3.421, 23.673], [5.93, 2.107, 19.567], [0.369, 4.552, 18.12], [5.308, 6.908, 16.582], [0.503, 7.382, 23.295], [9.133, 7.348, 19.799], [4.119, 8.099, 19.711], [9.253, 0.974, 23.719], [9.245, 4.605, 20.098], [7.506, 5.907, 21.912], [2.252, 4.794, 22.202], [4.006, 3.383, 21.716], [3.938, 6.277, 18.716], [0.55, 8.017, 16.099], [8.172, 2.334, 11.34], [9.981, 1.271, 12.142], [8.943, 8.754, 15.567], [8.049, 4.495, 12.042], [7.394, 7.434, 15.78], [6.126, 2.219, 12.309], [0.43, 1.987, 14.474], [3.271, 8.727, 15.465], [7.987, 10.029, 17.645], [5.896, 4.788, 13.489], [0.376, 7.086, 18.086], [9.719, 0.768, 16.276], [3.793, 9.151, 18.134], [2.547, 0.541, 16.374], [3.875, 7.342, 12.503], [5.913, 10.407, 13.574], [2.568, 4.985, 14.695]]}, "run_times": ["melt and quench of 2 cells with the learned potential PET-MAD, 64 runs (163 atoms): 2,871 to 4,697 s each on 4 vCPUs (AMD EPYC).", "r²SCAN relaxation in VASP, 126 runs (163 atoms): 988 to 4,144 s each on 16 vCPUs (AMD EPYC, Intel Xeon).", "HSE06 single point in VASP, 4 runs (163 atoms): 1,244 to 1,640 s each on 16 vCPUs (AMD EPYC, Intel Xeon)."]}